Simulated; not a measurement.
{"material": "amorphous Sr₀.₈Hf₀.₂O₀.₇₃N₀.₃₁ on SiGe", "family": "amorphous insulators on silicon, germanium and other cubic channels", "design": {"channel": "SiGe", "host": "Sr", "guest": "Hf", "share": 0.2, "nitrogen": 0.3}, "what": "one periodic stack of amorphous Sr₀.₈Hf₀.₂O₀.₇₃N₀.₃₁ and SiGe(001), with two interfaces", "formula": "Hf12Sr47Ge44N22O54Si44", "method": "A stack is periodic, with two abrupt interfaces on SiGe(001), and has no native oxide, interlayer, hydrogen or fixed charge. The insulator has just enough extra anions to take the electrons of the faces' cut bonds. The channel is an unstrained, ordered cell of eight atoms, and not a random alloy. The insulator was melted and quenched between the faces by the learned potential PET-MAD, with every mass set to 25 u, under restraints that keep the channel whole, its back bonds free of anions, the anions apart and the film unpolarised. Then r²SCAN relaxed it for up to about eight steps at one k-point, with the channel's inner planes held, and lined up the two sides by the potentials at their atoms. The insulator's edges are medians over 6 cells of the glass alone, which PET-MAD quenched and r²SCAN relaxed. They are from PBE0 with 1/ε∞ of exact exchange, in one snapshot of PET-MAD's zero-point and 300 K vibrations. The channel's edges are HSE06's at r²SCAN's lattice, with the valence edge raised as spin–orbit coupling raises r²SCAN's. The code is our DFT code, but for the channel's lattice and spin–orbit shift and the glass's ε∞, which are VASP's.", "check_against_measurements": {"summary": "This method failed its check, against internal photoemission from one group on 12 channels and photoemission from seven groups on silicon. Between channels, a change in the insulator's conduction edge over the channel's valence edge was 0.68 eV off (root mean square), where 0.5 was allowed and predicting no change gives 0.70. A change of insulator was 0.69 eV off for electrons, against 0.64, and 0.87 for holes, against 0.92. Without silica, both were about twice as far off as predicting no change. Against internal photoemission, the conduction edges of insulators other than silica lay 0.5 eV too low on silicon, on average, and 0.5 eV too high on germanium. Barriers for holes were 0.7 eV too high on average, and Al₂O₃'s and HfO₂'s on silicon 0.9 to 2.3 eV too high. Nine of the alloy channels weren't compared, SiGe among them. The channel's gap, which the barrier for electrons subtracts, is unchecked, as are the density, the permittivity and the bonds.", "properties": {}}, "caveats": ["The potential feels no long-range field, and it sets where the ions near the interface end up, and so the interface's dipole. Melting eight pairs again in r²SCAN moved their mean barriers by up to 0.7 eV, and the standard errors leave that out.", "A stack has a gap if r²SCAN gives it over 0.3 eV at its one k-point. The others are averaged in, and the mean is unsound if they are the majority.", "By our own rule, a cell is partly crystallised if its cations' strongest Bragg peak is over half a perfect crystal's. Glassy ones have 0.15 to 0.4 of it, and some lie between.", "The hybrid's gaps of these glasses can miss those of real films by about 2 eV either way. Silica's is 9.9 eV against a measured 8.9 (Afanas'ev and Stesmans, 2000)."], "this_stack": {"electron_barrier_ev": null, "hole_barrier_ev": null, "r2scan_gap_at_one_k_point_ev": 0.014}, "mean_of_all_stacks": {"electron_barrier_ev": null, "hole_barrier_ev": null, "percent_with_a_gap": 30.0}, "partly_crystallised": false, "strongest_bragg_peak_of_the_cations": 0.199, "mean_atom_of_the_channel_faces": {"bonds_to_insulator_anions": 1.812, "bonds_to_insulator_cations": 0.0, "bonds_along_the_face": 0.125, "share_with_under_four_bonds": 0.062}, "largest_force_left_ev_angstrom": 0.195, "quench_ps": 13.8, "structure_from_learned_potential": {"lattice_angstrom": [[11.106, 0.0, 0.0], [0.0, 11.106, 0.0], [0.0, 0.0, 36.734]], "sites_fractional": [["Si", 0.9631, 0.9773, 0.3779], ["Ge", 0.2672, 0.2983, 0.3734], ["Si", 0.0237, 0.5114, 0.3747], ["Ge", 0.2127, 0.7279, 0.3894], ["Si", 0.5225, 0.029, 0.3751], ["Ge", 0.738, 0.2354, 0.3773], ["Si", 0.4794, 0.485, 0.3837], ["Ge", 0.7974, 0.8179, 0.3766], ["Si", 0.1264, 0.3903, 0.3334], ["Ge", 0.3766, 0.1356, 0.3399], ["Si", 0.1163, 0.8716, 0.3438], ["Ge", 0.3759, 0.634, 0.3457], ["Si", 0.6154, 0.3816, 0.3426], ["Ge", 0.8804, 0.1261, 0.3382], ["Si", 0.6264, 0.8827, 0.3396], ["Ge", 0.8767, 0.6334, 0.3425], ["Si", 0.0057, 0.2518, 0.3014], ["Ge", 0.2443, 0.9995, 0.3047], ["Si", 0.0036, 0.7504, 0.3031], ["Ge", 0.2591, 0.5149, 0.3013], ["Si", 0.5058, 0.2532, 0.3023], ["Ge", 0.7483, 0.0043, 0.3008], ["Si", 0.503, 0.7495, 0.3045], ["Ge", 0.746, 0.5042, 0.3045], ["Si", 0.1223, 0.125, 0.2645], ["Ge", 0.3778, 0.375, 0.2645], ["Si", 0.1223, 0.625, 0.2645], ["Ge", 0.3778, 0.875, 0.2645], ["Si", 0.6223, 0.125, 0.2645], ["Ge", 0.8778, 0.375, 0.2645], ["Si", 0.6223, 0.625, 0.2645], ["Ge", 0.8778, 0.875, 0.2645], ["Si", 0.0027, 0.0, 0.2268], ["Ge", 0.2472, 0.25, 0.2268], ["Si", 0.0027, 0.5, 0.2268], ["Ge", 0.2472, 0.75, 0.2268], ["Si", 0.5027, 0.0, 0.2268], ["Ge", 0.7472, 0.25, 0.2268], ["Si", 0.5027, 0.5, 0.2268], ["Ge", 0.7472, 0.75, 0.2268], ["Si", 0.1223, 0.375, 0.189], ["Ge", 0.3778, 0.125, 0.189], ["Si", 0.1223, 0.875, 0.189], ["Ge", 0.3778, 0.625, 0.189], ["Si", 0.6223, 0.375, 0.189], ["Ge", 0.8778, 0.125, 0.189], ["Si", 0.6223, 0.875, 0.189], ["Ge", 0.8778, 0.625, 0.189], ["Si", 0.0027, 0.25, 0.1512], ["Ge", 0.2472, 0.0, 0.1512], ["Si", 0.0027, 0.75, 0.1512], ["Ge", 0.2472, 0.5, 0.1512], ["Si", 0.5027, 0.25, 0.1512], ["Ge", 0.7472, 0.0, 0.1512], ["Si", 0.5027, 0.75, 0.1512], ["Ge", 0.7472, 0.5, 0.1512], ["Si", 0.1223, 0.125, 0.1134], ["Ge", 0.3778, 0.375, 0.1134], ["Si", 0.1223, 0.625, 0.1134], ["Ge", 0.3778, 0.875, 0.1134], ["Si", 0.6223, 0.125, 0.1134], ["Ge", 0.8778, 0.375, 0.1134], ["Si", 0.6223, 0.625, 0.1134], ["Ge", 0.8778, 0.875, 0.1134], ["Si", 0.0003, 0.002, 0.0756], ["Ge", 0.2463, 0.2484, 0.0729], ["Si", 0.0022, 0.4991, 0.0745], ["Ge", 0.2546, 0.7412, 0.0768], ["Si", 0.5006, 0.0025, 0.0742], ["Ge", 0.748, 0.2455, 0.076], ["Si", 0.501, 0.5015, 0.0749], ["Ge", 0.741, 0.7552, 0.0733], ["Si", 0.119, 0.375, 0.0347], ["Ge", 0.3762, 0.1207, 0.0334], ["Si", 0.1242, 0.8668, 0.0433], ["Ge", 0.3763, 0.6191, 0.0349], ["Si", 0.6154, 0.3654, 0.0396], ["Ge", 0.8711, 0.1194, 0.0369], ["Si", 0.615, 0.8833, 0.0337], ["Ge", 0.8737, 0.6247, 0.037], ["Si", 0.9737, 0.2569, 0.9982], ["Ge", 0.2583, 0.9517, 0.9994], ["Si", 0.0234, 0.736, 0.0043], ["Ge", 0.2315, 0.5099, 0.9932], ["Si", 0.5199, 0.2368, 0.9959], ["Ge", 0.7246, 0.0289, 0.9917], ["Si", 0.4754, 0.7719, 0.9965], ["Ge", 0.758, 0.4712, 0.0022], ["O", 0.8897, 0.5977, 0.8177], ["O", 0.1742, 0.2308, 0.4082], ["O", 0.8741, 0.3638, 0.9888], ["O", 0.5572, 0.7171, 0.9637], ["Sr", 0.4482, 0.0486, 0.5257], ["Hf", 0.7613, 0.2726, 0.8377], ["Hf", 0.3324, 0.602, 0.8531], ["Sr", 0.9278, 0.8566, 0.4638], ["O", 0.256, 0.212, 0.8355], ["N", 0.2792, 0.3471, 0.5015], ["N", 0.8017, 0.985, 0.7155], ["Sr", 0.1727, 0.8106, 0.7205], ["Sr", 0.2359, 0.0101, 0.4192], ["N", 0.9697, 0.5222, 0.6079], ["O", 0.8237, 0.5088, 0.725], ["Sr", 0.995, 0.0143, 0.772], ["Sr", 0.1897, 0.7911, 0.6035], ["Sr", 0.6379, 0.4224, 0.5078], ["O", 0.9736, 0.7872, 0.7509], ["N", 0.4868, 0.6555, 0.8265], ["Sr", 0.2389, 0.214, 0.9575], ["O", 0.2903, 0.1911, 0.6134], ["O", 0.5713, 0.8955, 0.8797], ["Sr", 0.3165, 0.5195, 0.5427], ["O", 0.0012, 0.6517, 0.8909], ["Sr", 0.6552, 0.8485, 0.6397], ["O", 0.6746, 0.3546, 0.7955], ["O", 0.9762, 0.8133, 0.9689], ["N", 0.2044, 0.5603, 0.8156], ["Sr", 0.7695, 0.7281, 0.9493], ["Hf", 0.9771, 0.0019, 0.9489], ["O", 0.3171, 0.3068, 0.7395], ["O", 0.686, 0.426, 0.6544], ["O", 0.1653, 0.9848, 0.9598], ["N", 0.8403, 0.1335, 0.8124], ["O", 0.0715, 0.3152, 0.6732], ["Sr", 0.3375, 0.5472, 0.7601], ["N", 0.0211, 0.2798, 0.4725], ["O", 0.5614, 0.5501, 0.415], ["Sr", 0.7807, 0.5592, 0.4267], ["O", 0.3201, 0.5404, 0.6107], ["O", 0.3561, 0.7595, 0.7485], ["Hf", 0.6148, 0.7479, 0.8555], ["O", 0.1565, 0.6273, 0.5099], ["N", 0.104, 0.6098, 0.3989], ["O", 0.8103, 0.114, 0.6221], ["Sr", 0.2858, 0.1112, 0.7791], ["Sr", 0.691, 0.9973, 0.7814], ["O", 0.1702, 0.9415, 0.8071], ["N", 0.8767, 0.3757, 0.8682], ["N", 0.8669, 0.7378, 0.6654], ["N", 0.0678, 0.1685, 0.5502], ["Sr", 0.3749, 0.8494, 0.806], ["O", 0.9872, 0.7867, 0.5786], ["Sr", 0.9484, 0.5451, 0.5338], ["Sr", 0.2693, 0.8196, 0.5009], ["Sr", 0.6862, 0.587, 0.7841], ["O", 0.5602, 0.6647, 0.6645], ["N", 0.7208, 0.719, 0.589], ["N", 0.7906, 0.105, 0.7194], ["O", 0.7997, 0.2464, 0.4223], ["O", 0.7172, 0.8213, 0.8191], ["Sr", 0.4126, 0.2531, 0.4555], ["O", 0.4433, 0.3139, 0.9663], ["Sr", 0.0727, 0.7511, 0.8344], ["O", 0.2714, 0.0853, 0.4798], ["Sr", 0.1714, 0.4945, 0.4567], ["Hf", 0.1911, 0.0818, 0.583], ["Hf", 0.8854, 0.6874, 0.6103], ["O", 0.2633, 0.7603, 0.8701], ["Hf", 0.8365, 0.8058, 0.716], ["O", 0.1665, 0.5801, 0.7139], ["O", 0.5228, 0.5677, 0.5381], ["O", 0.6286, 0.1202, 0.3902], ["Sr", 0.5674, 0.5568, 0.6035], ["Sr", 0.6546, 0.1695, 0.6613], ["N", 0.2824, 0.9454, 0.5599], ["Sr", 0.5078, 0.8619, 0.717], ["Sr", 0.1014, 0.3566, 0.8308], ["N", 0.2651, 0.7872, 0.4319], ["N", 0.1399, 0.0951, 0.7215], ["O", 0.7971, 0.3708, 0.5455], ["Sr", 0.4935, 0.7701, 0.431], ["O", 0.9985, 0.9713, 0.8971], ["O", 0.5257, 0.0072, 0.6672], ["N", 0.9921, 0.0334, 0.42], ["Sr", 0.66, 0.0259, 0.4574], ["Hf", 0.9903, 0.2323, 0.4229], ["O", 0.7541, 0.7955, 0.4243], ["N", 0.0016, 0.1859, 0.9584], ["Sr", 0.5247, 0.2782, 0.752], ["Hf", 0.1489, 0.275, 0.7213], ["Sr", 0.312, 0.0372, 0.6619], ["O", 0.1181, 0.6385, 0.9866], ["O", 0.7104, 0.496, 0.9565], ["Sr", 0.4979, 0.9909, 0.9333], ["O", 0.0978, 0.9964, 0.6208], ["Hf", 0.1615, 0.2131, 0.5029], ["Hf", 0.6677, 0.5518, 0.6946], ["O", 0.7881, 0.5968, 0.489], ["O", 0.5498, 0.484, 0.7287], ["Sr", 0.0182, 0.5646, 0.7651], ["O", 0.8208, 0.9755, 0.5046], ["Sr", 0.909, 0.9838, 0.5728], ["N", 0.7885, 0.9787, 0.9475], ["N", 0.3721, 0.3904, 0.4001], ["Sr", 0.43, 0.2661, 0.8737], ["O", 0.046, 0.3363, 0.7621], ["O", 0.3442, 0.1184, 0.9097], ["O", 0.3766, 0.4759, 0.8889], ["Sr", 0.8532, 0.1997, 0.5106], ["Sr", 0.1936, 0.0349, 0.871], ["Sr", 0.8407, 0.3401, 0.6061], ["O", 0.4653, 0.9819, 0.4128], ["Sr", 0.9868, 0.5251, 0.678], ["Sr", 0.6537, 0.7391, 0.5239], ["O", 0.6576, 0.1998, 0.8756], ["Sr", 0.4877, 0.5152, 0.9457], ["Sr", 0.8377, 0.2958, 0.7505], ["O", 0.2808, 0.8204, 0.6643], ["Sr", 0.1758, 0.3757, 0.6161], ["Sr", 0.1622, 0.7527, 0.9297], ["Sr", 0.3443, 0.619, 0.671], ["N", 0.3648, 0.8538, 0.9761], ["Sr", 0.9715, 0.0799, 0.6684], ["Hf", 0.8716, 0.5578, 0.8692], ["O", 0.9618, 0.4144, 0.4028], ["O", 0.721, 0.6445, 0.8869], ["O", 0.5873, 0.196, 0.4906], ["O", 0.5117, 0.8737, 0.4898], ["O", 0.4837, 0.032, 0.7689], ["N", 0.6219, 0.1477, 0.975], ["Sr", 0.7786, 0.9976, 0.8749], ["O", 0.6835, 0.7231, 0.7301], ["Sr", 0.7837, 0.2805, 0.9316]]}, "structure_after_r2scan": {"lattice_angstrom": [[11.106, 0.0, 0.0], [0.0, 11.106, 0.0], [0.0, 0.0, 36.734]], "sites_fractional": [["Si", 0.9583, 0.9742, 0.3797], ["Ge", 0.2674, 0.2923, 0.3748], ["Si", 0.0272, 0.5097, 0.3756], ["Ge", 0.2144, 0.7253, 0.3898], ["Si", 0.5232, 0.028, 0.3764], ["Ge", 0.7373, 0.2346, 0.3776], ["Si", 0.4794, 0.4777, 0.3858], ["Ge", 0.7955, 0.813, 0.3767], ["Si", 0.1287, 0.3865, 0.3344], ["Ge", 0.3769, 0.1327, 0.3406], ["Si", 0.115, 0.8711, 0.3438], ["Ge", 0.3777, 0.6296, 0.3459], ["Si", 0.6148, 0.379, 0.3427], ["Ge", 0.8812, 0.1255, 0.3387], ["Si", 0.6251, 0.8814, 0.3402], ["Ge", 0.8766, 0.6294, 0.3429], ["Si", 0.0059, 0.2519, 0.3017], ["Ge", 0.2437, 0.9977, 0.3048], ["Si", 0.0027, 0.7486, 0.3033], ["Ge", 0.2585, 0.5124, 0.3016], ["Si", 0.5039, 0.2519, 0.3025], ["Ge", 0.7479, 0.0034, 0.3012], ["Si", 0.5021, 0.7492, 0.3045], ["Ge", 0.7455, 0.5024, 0.3044], ["Si", 0.1223, 0.125, 0.2645], ["Ge", 0.3778, 0.375, 0.2645], ["Si", 0.1223, 0.625, 0.2645], ["Ge", 0.3778, 0.875, 0.2645], ["Si", 0.6223, 0.125, 0.2645], ["Ge", 0.8778, 0.375, 0.2645], ["Si", 0.6223, 0.625, 0.2645], ["Ge", 0.8778, 0.875, 0.2645], ["Si", 0.0027, 0.0, 0.2268], ["Ge", 0.2472, 0.25, 0.2268], ["Si", 0.0027, 0.5, 0.2268], ["Ge", 0.2472, 0.75, 0.2268], ["Si", 0.5027, 0.0, 0.2268], ["Ge", 0.7472, 0.25, 0.2268], ["Si", 0.5027, 0.5, 0.2268], ["Ge", 0.7472, 0.75, 0.2268], ["Si", 0.1223, 0.375, 0.189], ["Ge", 0.3778, 0.125, 0.189], ["Si", 0.1223, 0.875, 0.189], ["Ge", 0.3778, 0.625, 0.189], ["Si", 0.6223, 0.375, 0.189], ["Ge", 0.8778, 0.125, 0.189], ["Si", 0.6223, 0.875, 0.189], ["Ge", 0.8778, 0.625, 0.189], ["Si", 0.0027, 0.25, 0.1512], ["Ge", 0.2472, 0.0, 0.1512], ["Si", 0.0027, 0.75, 0.1512], ["Ge", 0.2472, 0.5, 0.1512], ["Si", 0.5027, 0.25, 0.1512], ["Ge", 0.7472, 0.0, 0.1512], ["Si", 0.5027, 0.75, 0.1512], ["Ge", 0.7472, 0.5, 0.1512], ["Si", 0.1223, 0.125, 0.1134], ["Ge", 0.3778, 0.375, 0.1134], ["Si", 0.1223, 0.625, 0.1134], ["Ge", 0.3778, 0.875, 0.1134], ["Si", 0.6223, 0.125, 0.1134], ["Ge", 0.8778, 0.375, 0.1134], ["Si", 0.6223, 0.625, 0.1134], ["Ge", 0.8778, 0.875, 0.1134], ["Si", 0.0016, 0.0005, 0.0763], ["Ge", 0.2475, 0.2477, 0.0734], ["Si", 0.0029, 0.4979, 0.0746], ["Ge", 0.2555, 0.7402, 0.0774], ["Si", 0.502, 0.0013, 0.0746], ["Ge", 0.7495, 0.2447, 0.0764], ["Si", 0.5029, 0.4994, 0.0755], ["Ge", 0.7428, 0.7538, 0.0737], ["Si", 0.1217, 0.3738, 0.0352], ["Ge", 0.3777, 0.1192, 0.034], ["Si", 0.1246, 0.8658, 0.044], ["Ge", 0.3782, 0.6174, 0.0361], ["Si", 0.617, 0.364, 0.0397], ["Ge", 0.8756, 0.119, 0.0375], ["Si", 0.6182, 0.882, 0.0346], ["Ge", 0.8743, 0.6237, 0.0369], ["Si", 0.9792, 0.2558, 0.9991], ["Ge", 0.263, 0.9471, 0.001], ["Si", 0.0261, 0.734, 0.0051], ["Ge", 0.235, 0.5086, 0.9943], ["Si", 0.5233, 0.2338, 0.9967], ["Ge", 0.73, 0.0273, 0.993], ["Si", 0.4793, 0.7675, 0.9988], ["Ge", 0.7618, 0.4676, 0.0024], ["O", 0.9039, 0.5903, 0.8171], ["O", 0.1729, 0.2245, 0.4095], ["O", 0.8778, 0.3605, 0.9897], ["O", 0.5611, 0.71, 0.9665], ["Sr", 0.4621, 0.0324, 0.5239], ["Hf", 0.7741, 0.2649, 0.8361], ["Hf", 0.3485, 0.595, 0.8529], ["Sr", 0.9317, 0.8208, 0.463], ["O", 0.2714, 0.2018, 0.8354], ["N", 0.2908, 0.3268, 0.5009], ["N", 0.8241, 0.9748, 0.7128], ["Sr", 0.19, 0.7946, 0.7173], ["Sr", 0.2342, 0.0023, 0.4178], ["N", 0.99, 0.5009, 0.6062], ["O", 0.8396, 0.4983, 0.7254], ["Sr", 0.0149, 0.0011, 0.7718], ["Sr", 0.2203, 0.7737, 0.6039], ["Sr", 0.6554, 0.4004, 0.5036], ["O", 0.9901, 0.7766, 0.7482], ["N", 0.5037, 0.6514, 0.8264], ["Sr", 0.2437, 0.2082, 0.9569], ["O", 0.3063, 0.1819, 0.6104], ["O", 0.594, 0.8747, 0.8862], ["Sr", 0.3366, 0.5039, 0.5396], ["O", 0.0195, 0.6368, 0.8903], ["Sr", 0.6712, 0.8339, 0.6355], ["O", 0.6879, 0.3487, 0.7938], ["O", 0.9816, 0.808, 0.9689], ["N", 0.2207, 0.5535, 0.815], ["Sr", 0.7695, 0.7265, 0.9489], ["Hf", 0.9841, 0.9978, 0.9491], ["O", 0.3382, 0.2963, 0.738], ["O", 0.7094, 0.4107, 0.6545], ["O", 0.1696, 0.9828, 0.9618], ["N", 0.854, 0.13, 0.8091], ["O", 0.0941, 0.2982, 0.6716], ["Sr", 0.3479, 0.5306, 0.7589], ["N", 0.0237, 0.2692, 0.4738], ["O", 0.562, 0.54, 0.4173], ["Sr", 0.7858, 0.543, 0.4247], ["O", 0.343, 0.5338, 0.6091], ["O", 0.3701, 0.7382, 0.7451], ["Hf", 0.6336, 0.74, 0.8559], ["O", 0.1759, 0.611, 0.5078], ["N", 0.1047, 0.6102, 0.3999], ["O", 0.8317, 0.0959, 0.62], ["Sr", 0.3068, 0.1022, 0.7789], ["Sr", 0.7071, 0.9841, 0.7774], ["O", 0.1873, 0.9315, 0.8066], ["N", 0.8919, 0.3647, 0.867], ["N", 0.8717, 0.7069, 0.6648], ["N", 0.0784, 0.1399, 0.5484], ["Sr", 0.3887, 0.833, 0.8015], ["O", 0.0151, 0.7747, 0.5839], ["Sr", 0.9692, 0.5173, 0.5292], ["Sr", 0.2774, 0.8109, 0.4998], ["Sr", 0.6992, 0.5747, 0.7823], ["O", 0.5816, 0.6529, 0.6623], ["N", 0.7434, 0.7025, 0.5865], ["N", 0.8119, 0.093, 0.717], ["O", 0.7981, 0.259, 0.4221], ["O", 0.7365, 0.8292, 0.8228], ["Sr", 0.4233, 0.2293, 0.4537], ["O", 0.4461, 0.3094, 0.9668], ["Sr", 0.0889, 0.7398, 0.8345], ["O", 0.2772, 0.0678, 0.4789], ["Sr", 0.1858, 0.4778, 0.4536], ["Hf", 0.2084, 0.0659, 0.5821], ["Hf", 0.9055, 0.666, 0.6091], ["O", 0.2759, 0.7496, 0.871], ["Hf", 0.8544, 0.7926, 0.7132], ["O", 0.1818, 0.566, 0.7115], ["O", 0.5464, 0.5445, 0.5357], ["O", 0.6301, 0.119, 0.3917], ["Sr", 0.5886, 0.5411, 0.6005], ["Sr", 0.6804, 0.1555, 0.6599], ["N", 0.3039, 0.9297, 0.5608], ["Sr", 0.5173, 0.8438, 0.7127], ["Sr", 0.1174, 0.3484, 0.8308], ["N", 0.2709, 0.7856, 0.4315], ["N", 0.1574, 0.0865, 0.7224], ["O", 0.8109, 0.3512, 0.5427], ["Sr", 0.4973, 0.764, 0.4291], ["O", 0.0073, 0.9693, 0.8974], ["O", 0.5477, 0.9968, 0.6646], ["N", 0.9844, 0.0301, 0.422], ["Sr", 0.6741, 0.0049, 0.456], ["Hf", 0.99, 0.2292, 0.4239], ["O", 0.7512, 0.7859, 0.424], ["N", 0.0067, 0.1825, 0.9597], ["Sr", 0.5465, 0.2775, 0.7481], ["Hf", 0.1694, 0.265, 0.7204], ["Sr", 0.3333, 0.0282, 0.6595], ["O", 0.123, 0.6364, 0.9889], ["O", 0.7164, 0.493, 0.9568], ["Sr", 0.5064, 0.9817, 0.9358], ["O", 0.1288, 0.9832, 0.6229], ["Hf", 0.1689, 0.196, 0.5016], ["Hf", 0.692, 0.544, 0.692], ["O", 0.8197, 0.5962, 0.4857], ["O", 0.5678, 0.48, 0.7257], ["Sr", 0.0326, 0.5568, 0.7642], ["O", 0.829, 0.943, 0.5053], ["Sr", 0.9247, 0.9587, 0.5712], ["N", 0.7962, 0.9762, 0.9493], ["N", 0.3704, 0.3855, 0.4023], ["Sr", 0.4434, 0.2563, 0.8747], ["O", 0.0662, 0.3309, 0.7603], ["O", 0.3536, 0.1085, 0.9104], ["O", 0.3906, 0.4676, 0.8884], ["Sr", 0.8631, 0.1715, 0.5109], ["Sr", 0.207, 0.0229, 0.8706], ["Sr", 0.8609, 0.3211, 0.6029], ["O", 0.4672, 0.9823, 0.4146], ["Sr", 0.0019, 0.5019, 0.677], ["Sr", 0.6747, 0.7247, 0.5213], ["O", 0.6722, 0.1907, 0.8742], ["Sr", 0.4944, 0.5094, 0.9459], ["Sr", 0.8589, 0.2819, 0.7508], ["O", 0.3164, 0.8093, 0.665], ["Sr", 0.1953, 0.3692, 0.6139], ["Sr", 0.1708, 0.7416, 0.9306], ["Sr", 0.3697, 0.6016, 0.671], ["N", 0.3689, 0.8488, 0.9782], ["Sr", 0.9969, 0.0743, 0.6669], ["Hf", 0.8879, 0.5472, 0.8684], ["O", 0.9733, 0.412, 0.4049], ["O", 0.7379, 0.6324, 0.8862], ["O", 0.6011, 0.177, 0.49], ["O", 0.5226, 0.8576, 0.4888], ["O", 0.4966, 0.0043, 0.7668], ["N", 0.6265, 0.1454, 0.9761], ["Sr", 0.7889, 0.9902, 0.8741], ["O", 0.701, 0.7193, 0.7298], ["Sr", 0.7941, 0.2749, 0.9315]]}, "definitions": "The barrier for holes is the channel's valence edge less the insulator's, and that for electrons is the insulator's conduction edge less the channel's. By our own rule, the glass's valence edge passes over one filled level for every 20 anions, which in oxides usually puts it 0.2 to 0.7 eV under the highest, and with nitrogen can put it further. Its conduction edge passes over up to as many empty levels that are spread over fewer than ten atoms.", "notes_on_the_results": {"why_null": "Most of this design's stacks have no gap, so charge can cross their interfaces and pin the line-up. The mean barriers are left null, as are those of each stack with no gap."}, "run_times": ["r²SCAN and HSE06 on the channel's crystal in our DFT code (8 atoms): 40 s on 16 vCPUs (AMD EPYC).", "melt, quench and vibrations of the glass with PET-MAD, 6 runs (102 atoms): 1,720 to 3,117 s each on 4 vCPUs (AMD EPYC).", "r²SCAN relaxation of the glass in our DFT code, 6 runs (102 atoms): 354 to 1,417 s each on 16 vCPUs (Intel Xeon).", "levels of the glass in our DFT code, once with HSE06 and twice with dielectric-dependent PBE0, 6 runs (102 atoms): 553 to 1,853 s each on 16 vCPUs (AMD EPYC, Intel Xeon).", "melt and quench of the insulator on the channel with PET-MAD, 10 runs (223 atoms): 496 to 1,377 s each on 16 vCPUs (AMD EPYC, Intel Xeon).", "r²SCAN relaxation of the stack in our DFT code, 10 runs (223 atoms): 340 to 1,038 s each on 16 vCPUs (AMD EPYC, Intel Xeon)."]}